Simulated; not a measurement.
{"formula": "CaScO(BO3)", "space_group": "Pnma", "property": "barrier to an ion's migration", "of": {"ion": "Ca", "charge": 2, "mechanism": "vacancy", "path": "the easiest that leads in all three directions"}, "method": {"name": "r²SCAN in a supercell, on paths from nudged elastic bands in the learned potential PET-MAD", "program": "The DFT code, with UPET 0.3.1 and ASE 3.30 for the paths", "known_error": "For doubly charged ions in crystals without moments we have compared only four barriers with measurements, which plain r²SCAN missed by 0.1 to 0.3 eV, three of them too low; the highest of those barriers is about 2.7 eV."}, "notes": ["The barrier is the least energy, above the lowest form of one isolated vacancy, at which the hops that were found join into one network in three directions. The energy to make the vacancy, its binding to other defects, and zero-point motion are left out.", "The supercell has 84 atoms and repeats every 9.4 Å, with the crystal's lattice held. The vacancy is made by removing Ca²⁺, against a uniform background charge, so no polaron goes with it.", "The potential's own figures and the size corrections come from structures that the learned potential PET-MAD relaxed and DFT didn't. The potential was trained on r²SCAN, and has no notion of charge.", "Each energy has its own size correction, for the strain between the defect and its periodic copies, which the potential finds in a cell of 168 atoms. By a sum over point charges, the charge's interaction with its copies makes the barrier too high by about 2.2 eV divided by the static permittivity, which wasn't calculated.", "The search follows a limited number of forms and hops, and can miss a lower path.", "Fixed settings of the search for hops, unless a run says otherwise: BFGS relaxes the defect's forms to 0.015 eV/Å or for 150 steps, whichever comes first. Each hop is first relaxed halfway along, in up to 5 of the roomiest ways past the atoms in between. Only hops that may bear on a barrier, and a few more, get a band, by one of those ways. Another way gets one only if its middle lies below that band's top, so a lower way can be missed. A band starts with 5 to 9 images between its ends, and has springs of 1 eV/Å² and the improved tangent. FIRE moves it to 0.3 eV/Å or for 25 steps, and then, with its top image climbing and looser limits for the others, to 0.04 eV/Å or for 80 steps. A band that passes a resting place is split there. A top image that hasn't settled is then moved on its own, by BFGS. A hop is given up if its ends relax to other places, if over 0.12 eV/Å is left on its top image, or if an atom jumps over 2.2 Å between images. In a larger cell BFGS relaxes each form and saddle to 0.01 eV/Å or for 110 steps, with a saddle kept from moving along its unstable mode, or along its band if none is found. It counts as lost there if its fastest atom's distance to one of its 4 nearest neighbours changes by over 0.3 Å. Any band still running 120 minutes into the search is stopped, and so is any relaxation at 180 minutes.", "Fixed settings of the denser bands in PET-MAD: up to 12 hops that still have no saddle, and may decide the easiest path or the barrier that was asked for, get such bands from two starts, and keep the lower. Those have 7 to 35 images between their ends, whatever number the run has set, and springs of 5 eV/Å². FIRE moves them whole for up to 250 steps, and only then do their top images climb, by BFGS. They are given up 220 minutes into the search, and in this potential the search's other two limits on time are 180 minutes longer than usual.", "Fixed settings of DFT's correction of a hop: it takes up to 10 quasi-Newton steps, which start from the potential's force constants and move no atom over 0.2 Å. They end once the next is predicted to change the energy by under 0.02 eV, or 0.06 after the last that is allowed, and that change is added. A saddle whose first forces reach 0.15 eV/Å (rms) is also tested by a step off it, if any step is left.", "The remaining notes are on the crystal's structure and ground state.", "The gap in r²SCAN is typically 20 to 30% too narrow, by our tests."], "caution": "Some of these results are doubtful; see the notes after them.", "values": {"barrier_in_all_three_directions_eV": 4.09, "hops_calculated_in_DFT": [{"between": "two Ca sites", "length_Å": 5.43, "direction": "in the ac plane", "saddle_above_the_lowest_form_eV": 4.09}], "neighbours_of_the_moving_ion": {"at_the_limiting_saddle": "5 O at 2.24 to 2.59 Å and 2 B at 2.29 Å", "nearest_other_atom_there": "O at 2.65 Å", "nearest_O_there_had_they_not_moved": "1.93 to 2.65 Å", "nearest_O_when_it_is_on_its_lattice_site": "7 at 2.31 to 2.65 Å"}, "size_correction_in_the_barrier_eV": -0.42, "by_the_learned_potential_alone": {"barrier_in_all_three_directions_eV": 4.19, "energies_along_the_limiting_hop_without_size_correction_eV": [0.0, 0.39, 1.51, 2.69, 4.0, 4.61, 4.21, 3.2, 1.9, 0.46, 0.01], "limiting_hop_bows_by_Å": 0.6}}, "structure": {"cell": {"a": 10.273, "b": 3.349, "c": 9.386}, "sites": [["Ca", "4c", 0.089, 0.25, 0.1563], ["Sc", "4c", 0.1085, 0.25, 0.5733], ["B", "4c", 0.1967, 0.25, 0.8649], ["O", "4c", 0.0028, 0.25, 0.3839], ["O", "4c", 0.0636, 0.25, 0.8751], ["O", "4c", 0.2577, 0.25, 0.7339], ["O", "4c", 0.2682, 0.25, 0.9897]], "relaxed_in": "r²SCAN", "starting_structure": "a measured one from the Crystallography Open Database"}, "ground_state": {"method": "r²SCAN", "program": "dft", "energy_above_hull_meV_per_atom": 0, "magnetic_order": "none"}, "notes_on_the_results": {"notes": ["The path also needs 1 other kind of hop, with a lower saddle, which this calculation left to the potential.", "On the potential's vacancy and saddle, r²SCAN found forces of 0.12 eV/Å (rms). Relaxing them in r²SCAN moved atoms by up to 0.11 Å. That took 1 step for the vacancy and 1 step for the saddle.", "Of 4 candidate hops, the potential has a finished band for each. With no correction for the cell's size, it has the limiting hop's top at 4.61 eV. The lowest hops that this calculation left to the potential are one of 3.35 Å along b, with its top at 1.55 eV; one of 3.84 Å, at 1.67 eV; one of 5.98 Å, at 5.25 eV.", "The easiest path, which crosses the crystal along b, takes 1.57 eV without a size correction, by a calculation that rests partly on structures which only the potential relaxed.", "The potential's own barrier is rough, as any over 3 eV is, since a potential learns few cells that are so squeezed.", "In the supercell the potential has 1.55 eV for the saddle that limits its own easiest path, and on the same structures, with no atom moved, a second potential, PET-OMat, has 1.52 eV."]}, "run_times": {"this_property": ["The learned potential PET-MAD, relaxations and nudged elastic bands for a vacancy's hops, then single points of the smaller cell in PET-OMat (83 atoms, at least 4 paths, minima and saddles relaxed again with 167 atoms): 4.5 min on 16 vCPUs (Intel Xeon).", "The learned potential PET-MAD, finite-difference Hessian to precondition DFT's steps, 2 runs (83 atoms): 82 to 90 s each on 4 vCPUs (AMD EPYC).", "r²SCAN single point, 4 runs (83 atoms, 1 k-point, charged cell): 18 to 24 s each on 4 vCPUs (AMD EPYC), summing to 86 s.", "Together these used 88 vCPU-minutes."]}}